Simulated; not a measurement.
{"formula": "BaPd(IO3)4", "space_group": "P1", "property": "the gap and the moments in a hybrid functional", "method": {"name": "a hybrid functional, starting from the crystal as relaxed in r²SCAN", "program": "dft", "settings": {"hybrid": "r2SCANh"}, "run_in": "r²SCANh", "as_run": ["The DFT code calculated the crystal as relaxed in r²SCAN, with no atom moved, in r²SCANh, which has 10% exact exchange at every range, with the rest of exchange and correlation from r²SCAN."], "in_general": "Bands and any moments are made self-consistent in the hybrid from the ground state's magnetic order, with atoms held and without spin–orbit coupling. The less a crystal screens, the more exact exchange it needs. In our tests against 125 nonmagnetic solids' measured gaps, HSE06 was mostly nearer where PBE0 gave under 5 eV, which averaged 0.5 too wide. PBE0 was nearer above. Beyond 6.5 eV both fell short. The DFT code gives the levels and the moments, and our own scripts find the band edges among them."}, "notes": ["The DFT code calculated the crystal as relaxed in r²SCAN, with no atom moved, in r²SCANh, which has 10% exact exchange at every range, with the rest of exchange and correlation from r²SCAN."], "values": {"band_gap_by_r²SCANh_in_eV": 3.36}, "structure": {"cell": {"a": 5.835, "b": 7.374, "c": 8.109, "alpha": 105.35, "beta": 94.36, "gamma": 112.66}, "sites": [["Ba", "1a", 0.0008, 0.0003, 0.0003], ["Pd", "1a", 0.2191, 0.9977, 0.4747], ["I", "1a", 0.3011, 0.6928, 0.6898], ["I", "1a", 0.3075, 0.6432, 0.1739], ["I", "1a", 0.6111, 0.3441, 0.848], ["I", "1a", 0.6823, 0.308, 0.3425], ["O", "1a", 0.0326, 0.3955, 0.0943], ["O", "1a", 0.0801, 0.7809, 0.5928], ["O", "1a", 0.111, 0.7894, 0.2356], ["O", "1a", 0.1692, 0.697, 0.8862], ["O", "1a", 0.2919, 0.2109, 0.7066], ["O", "1a", 0.3401, 0.2131, 0.3528], ["O", "1a", 0.424, 0.6436, 0.3865], ["O", "1a", 0.483, 0.3109, 0.0417], ["O", "1a", 0.5765, 0.9396, 0.774], ["O", "1a", 0.6306, 0.6018, 0.8781], ["O", "1a", 0.688, 0.0639, 0.2283], ["O", "1a", 0.8121, 0.3393, 0.5637]], "relaxed_in": "r²SCAN", "starting_structure": "a measured one from the Crystallography Open Database"}, "notes_on_the_results": {"notes": ["Band gap (r²SCANh): 3.36 eV, indirect, from the zone-boundary point k = (0, 0, 0.5) to the zone-boundary point k = (0.5, 0, −0.5). The least direct gap is 3.42 eV, at the zone-boundary point k = (0.5, 0, −0.5). r²SCAN's own gap is 2.35 eV, and its least direct gap is 2.41 eV. Here k is in the reciprocal axes of the conventional cell."]}, "run_times": {"this_calculation": ["r²SCANh single point with band energies (18 atoms, 36 k-points, bands at 7 k-points): 52 s on 16 vCPUs (AMD EPYC)."]}}